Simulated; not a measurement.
{"formula": "TlMnInBr6", "space_group": "P-31c", "property": "magnetic ordering temperature, exchange couplings and magnons", "method": {"name": "r²SCAN+U+rVV10 (U = 1.7 eV on Mn) fit to collinear orders' energies, with a classical Monte Carlo", "program": "The DFT code and UppASD 6.0.2", "known_error": "On oxides and fluorides with a U it was mostly too low, and came within a quarter of the measured ordering temperature for 7 of 9 in our first test but only 1 of 11 in a second, where it gave 0.1 to 2 times the measured one, and it was far too high for a ferromagnetic iodide."}, "notes": ["These values belong to the calculated collinear order, which may well not be the real one, and another order would have others.", "The couplings are from the energies of collinear orders, with the relaxed crystal held. 9 runs were made, in cells of up to 36 atoms. The k-meshes have 8 to 32 points.", "The Curie–Weiss temperature is much rougher than an ordering temperature, and can have the wrong sign where couplings compete.", "With the same couplings, quantum spins S would have mean-field and Curie–Weiss temperatures (S + 1)/S times as large as these classical ones.", "With a U the couplings and magnons may still be too strong. Classical spins order too low, which can hide that in the temperature.", "The values leave out spin–orbit coupling.", "The remaining notes are on the crystal's structure and ground state.", "In our tests on five chlorides and bromides, the gap in r²SCAN with a U was up to 1.5 eV too narrow.", "r²SCAN+U+rVV10 can choose the wrong magnetic order, or give one to a crystal that really has none."], "caution": "Some of these results are doubtful; see the notes after them.", "values": {"neel_temperature_K": null}, "structure": {"cell": {"a": 6.947, "c": 14.13}, "sites": [["Tl", "2b", 0, 0, 0], ["Mn", "2c", "1/3", "2/3", 0.25], ["In", "2d", "2/3", "1/3", 0.25], ["Br", "12i", -0.0002, 0.3711, 0.1399]], "relaxed_in": "r²SCAN+U+rVV10 (U = 1.7 eV on Mn)", "starting_structure": "a calculated one from the Alexandria database"}, "ground_state": {"method": "r²SCAN+U+rVV10", "program": "dft", "energy_above_hull_meV_per_atom": 31, "magnetic_order": "antiferromagnetic"}, "notes_on_the_results": {"notes": ["The fit is too poor for any of the figures below to be given as a value. Such a misfit comes from couplings of more than two spins, from orbitals that are filled differently in different orders, or from longer couplings than could be fitted.", "They are fitted to E = −Σ J e·e over pairs of unit vectors, so a positive J favours parallel spins. There are 2 couplings, out to 8.1 Å, which take in those of longer bonds. Of the couplings, 1 is too small to tell from none, and taken as none. The fit misses the energies by 0.10 meV per spin, where those energies span 0.61 meV per spin. The spins are Mn 5.0 μB, by the orders' net moments.", "The chief couplings in meV, each with the first atom's number of such neighbours and how their spins lie: Mn–Mn −0.11 (6 at 6.95 Å, 67% opposed).", "All of one atom's couplings add up to: Mn +0.21 meV. In such a sum each counts as positive where it favours this order. In the model, parallel spins lie 0.43 meV per spin above this order, with the structure held.", "Cooled in UppASD, the model ends in a spiral or canted state, 0.05 meV per spin below this order. That gain is 33.3% of the cooled state's energy. In that state the Mn–Mn pairs at 6.95 Å that are parallel in this order have a mean cosine of −0.50, and the Mn–Mn pairs at 6.95 Å that are opposed in this order have a mean cosine of −0.50. The gain is under twice what the fit misses its own energies by, so it doesn't show which state is really lower.", "In a classical Monte Carlo (UppASD) the cooled state orders at 0.39 K, against 1.2 K in mean field. That state isn't the collinear order that was calculated. In one direction its order has next to no stiffness, since its layers or chains are hardly coupled or since couplings cancel, and a lone layer or chain of such spins never quite orders. So the Monte Carlo's figure is only an estimate: the temperature at which the order spreads across the finite sample that was simulated, or across one of its layers. Whether and where the real crystal orders would depend on its anisotropy and on quantum fluctuations, which are left out. The Curie–Weiss temperature is −2.5 K for these classical spins."]}, "run_times": {"this_property": ["r²SCAN+U+rVV10 single point, 9 runs (spin-polarised): from 10 s (36 atoms, 8 k-points) to 36 s (36 atoms, 12 k-points) on 16 vCPUs, summing to 3.2 min.", "UppASD, classical Heisenberg Monte Carlo temperature scan with the model's ground state (4 spins and 12 couplings per cell, supercells of some thousands of spins): 66 s on 16 vCPUs (AMD EPYC).", "Together these used 68 vCPU-minutes."]}}